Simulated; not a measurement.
{"formula": "Ba3Ga10GeO20", "space_group": "C2/m", "property": "spin–orbit splittings at the band edges", "method": {"name": "r²SCAN with spin–orbit coupling", "program": "dft", "known_error": "In our tests on 11 semiconductors with no atom heavier than tellurium, r²SCAN's split-off energies were typically 5% under the measured ones (in Carrier and Wei, arXiv:cond-mat/0403409), while its gaps are usually too narrow, and its spin splittings have had only one test against measurement (Sakano et al., arXiv:1205.3005)."}, "notes": ["The bands, and so the gap, were made self-consistent with spin–orbit coupling, with no atom moved.", "The crystal has an inversion, which with time reversal keeps every level twofold, so no band's spins are split.", "Coordinates of k are in the reciprocal axes of the conventional cell.", "The remaining notes are on the crystal's structure and ground state.", "The gap in r²SCAN is typically 20 to 30% too narrow, by our tests."], "values": {"r²SCAN_gap_without_the_coupling_eV": 3.6, "r²SCAN_gap_with_the_coupling_eV": 3.6, "valence_top_at": "zone-boundary point k = (1, 0, −0.5)", "conduction_bottom_at": "Γ", "valence_spin_splitting_meV": 0, "valence_spin_splitting_coefficient_α_eV_Å": 0, "conduction_spin_splitting_meV": 0, "conduction_spin_splitting_coefficient_α_eV_Å": 0}, "structure": {"cell": {"a": 15.949, "b": 11.693, "c": 5.088, "beta": 107.54}, "sites": [["Ba", "2a", 0, 0, 0], ["Ba", "4i", 0.281, 0, 0.2581], ["Ga", "4h", 0, 0.367, 0.5], ["Ga", "8j", 0.1371, 0.289, 0.1662], ["Ga", "8j", 0.1458, 0.1382, 0.6607], ["Ge", "2b", 0, 0.5, 0], ["O", "4i", 0.098, 0, 0.5259], ["O", "4i", 0.4375, 0, 0.625], ["O", "8j", 0.0696, 0.3851, 0.8954], ["O", "8j", 0.0843, 0.2567, 0.4394], ["O", "8j", 0.1408, 0.1473, 0.0165], ["O", "8j", 0.2388, 0.3653, 0.3264]], "relaxed_in": "r²SCAN", "starting_structure": "a guess, made by putting other elements into another crystal's structure, and relaxing or resizing it with learned potentials"}, "ground_state": {"method": "r²SCAN", "program": "dft", "energy_above_hull_meV_per_atom": 0, "magnetic_order": "none"}, "notes_on_the_results": {"notes": ["Without the coupling, neither edge is a threefold level that lies clear of the other bands, so no split-off energy is given."]}, "run_times": {"this_property": ["r²SCAN+SOC single point with band energies (34 atoms, 24 k-points, with a search for the band edges over many further k-points): 33 s on 16 vCPUs (AMD EPYC)."]}}